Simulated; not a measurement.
{"formula": "UPdSb2", "space_group": "P4/nmm", "property": "electric field gradients and quadrupole couplings", "method": {"name": "r²SCAN", "program": "our DFT code", "known_error": "In our tests on 74 crystals, none a known magnet or with a U, 83 quadrupole couplings lay typically 10% from the measured ones, but small ones can be far off, and in four salts with nearly degenerate d orbitals Fe's Mössbauer splittings were mostly 1.6 to 3 times too large."}, "notes": ["The gradients are for atoms at rest. Vzz is the tensor's principal value of largest size. A coupling is the size of eQVzz/h, for the isotope's tabulated quadrupole moment Q (Stone, IAEA, INDC(NDS)-0833, 2021). A site's number counts its element's sites in the structure's order.", "Spin–orbit coupling is left out, which can move the gradients at and beside U and Sb. In our tests it moved some heavy elements' by next to nothing, and Bi's in Bi₂Se₃ by over half.", "The gradient at Pd is what is left of large parts that cancel. In our repeats of gradients over 0.3 × 10²¹ V/m² that passed our other checks, our DFT code's and VASP's sizes differed by over a quarter at 3 of 36 sites of Pd and 12 of 55 of Pt.", "The gradients are those of the magnetic state, whose order, uneven filling of the orbitals or slight distortion can give a site a gradient or an asymmetry that the structure's symmetry forbids. Where it makes a site's atoms differ, the largest is given. An NQR line leaves out the hyperfine field of that order, which would split it.", "The remaining notes are on the crystal's structure and ground state.", "A partly filled 5f shell has several states in r²SCAN, and a calculation can end in one that is up to 0.1 eV per atom above the lowest, with another gap and another ranking of the magnetic orders. In our tests, r²SCAN's volumes for metals with moments on uranium ran from 4% too small to 7% too large.", "DFT can miss strong correlation in the 5f bands of uranium, so the real states at the Fermi level may be quite different.", "r²SCAN can give a metal moments that are too large, or that the real one lacks, and can choose the wrong order."], "caution": "Some of these results are doubtful; see the notes after them.", "structure": {"origin_choice": 2, "cell": {"a": 4.398, "c": 9.807}, "sites": [["U", "2c", 0.25, 0.25, 0.2477], ["Pd", "2a", 0.75, 0.25, 0], ["Sb", "2b", 0.75, 0.25, 0.5], ["Sb", "2c", 0.25, 0.25, 0.834]], "relaxed_in": "r²SCAN", "starting_structure": "a calculated one from the Materials Project"}, "values": {"sites": {"U": {"Vzz_1e21_V_per_m2": null}, "Pd": {"Vzz_1e21_V_per_m2": 1.82, "asymmetry": 0.15, "isotope": "105Pd", "quadrupole_coupling_size_MHz": 29.1, "highest_NQR_line_MHz": 8.69}, "Sb1": {"Vzz_1e21_V_per_m2": -34.0, "asymmetry": 0.04, "Vzz_axis": "along c", "isotope": "121Sb", "quadrupole_coupling_size_MHz": 446, "highest_NQR_line_MHz": 134}, "Sb2": {"Vzz_1e21_V_per_m2": 15.0, "asymmetry": 0.16, "Vzz_axis": "along c", "isotope": "121Sb", "quadrupole_coupling_size_MHz": 197, "highest_NQR_line_MHz": 58.7}}}, "ground_state": {"method": "r²SCAN", "program": "our DFT code", "energy_above_hull_meV_per_atom": 0, "magnetic_order": "antiferromagnetic"}, "notes_on_the_results": {"notes": ["In 10²¹ V/m², Vzz comes out as +6.38 (asymmetry 0.86) at U. That isn't given as a value, since the f shell may be partly filled, and this calculation can't be relied on for which of its orbitals are filled.", "By Löwdin's projections, Sb1's p orbital along the axis of Vzz holds 1.29 electrons, and the two across it 0.99 each on average; Sb2's p orbital along the axis of Vzz holds 1.10 electrons, and the two across it 1.19 each on average. These counts move charge from anions to cations, so they compare only between sites with like neighbours, and to about 0.03 electron. In our tests such counts followed large changes of a gradient, but not always those of about 10%.", "At Pd, a coarser mesh of k-points may change the gradient by up to a quarter, or by 0.04 × 10²¹ V/m² where it is small.", "Where the asymmetry is near 1, Vzz's sign and axis say little.", "The remaining notes are on the crystal's structure and ground state.", "The ground state's moments on uranium are the spins alone, without the orbital moments that spin–orbit coupling brings. The real moments on uranium, and their order, may be quite different, and in many such metals they vanish.", "A distortion to a lower symmetry strains the crystal by up to 1.1% and shifts atoms by up to 0.05 Å, which is averaged out in the structure that is given.", "Spin–orbit coupling takes the ground state's density of states at the Fermi level from 0.57 to 0.41 per eV per atom. So large a change may come from a sharp peak, and is then unreliable."]}, "run_times": {"this_property": ["Our DFT code, r²SCAN single point with electric field gradients, 2 runs (16 atoms, spin-polarised): 8.1 min (240 k-points) and 15 min (500 k-points) on 16 vCPUs (AMD EPYC).", "Our DFT code, r²SCAN single point (16 atoms, 240 k-points, spin-polarised): 8.8 min on 16 vCPUs (AMD EPYC).", "Together these used 8.4 vCPU-hours."]}}